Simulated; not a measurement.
{"formula": "BaClF", "space_group": "P4/nmm", "property": "the elastic constants, and the bulk, shear and Young's moduli", "method": {"name": "small strains, starting from the crystal as relaxed in revPBE", "program": "our DFT code", "run_in": "revPBE", "as_run": ["Our DFT code strained the relaxed crystal, in revPBE."], "in_general": "The cell is strained slightly along each independent direction, its atoms are relaxed, and the elastic constants are read from the stresses, in the ground state's own method and magnetic order. The moduli are Hill's means for a dense polycrystal at 0 K. They say how a perfect crystal gives at first, and nothing of when it yields or breaks. Our DFT code, VASP or ABINIT gives the forces and stresses, and our own scripts fit the constants to them. Outside our DFT code they also relax the atoms, and they correct VASP's stress for its cutoff."}, "notes": ["Our DFT code strained the relaxed crystal, in revPBE."], "structure": {"origin_choice": 2, "cell": {"a": 4.497, "c": 7.453}, "sites": [["Ba", "2c", 0.25, 0.25, 0.2031], ["Cl", "2c", 0.25, 0.25, 0.6464], ["F", "2a", 0.75, 0.25, 0]], "relaxed_in": "revPBE", "starting_structure": "a measured one from the Crystallography Open Database"}, "values": {"bulk_modulus_in_GPa": 35, "shear_modulus_in_GPa": 15, "Young's_modulus_in_GPa": 40}, "notes_on_the_results": {"notes": ["Elastic constants in GPa (atoms relaxed under strains of about 1%, x along a and y in the plane of a and b): C₁₁ = 58.8, C₁₂ = 18.9, C₁₃ = 27.1, C₃₃ = 48.0, C₄₄ = 15.7, C₆₆ = 16.7.", "A polycrystal, by Hill's mean: bulk modulus 34.6 GPa, shear modulus 15.5 GPa, Young's modulus 40.4 GPa, Poisson's ratio 0.31."]}, "run_times": {"this_calculation": ["Our DFT code, revPBE relaxation in a fixed cell for the elastic constants, 5 runs (6 atoms, 128 k-points): from 4 s (1 step) to 15 s (5 steps) on 4 vCPUs (AMD EPYC), summing to 51 s."]}}